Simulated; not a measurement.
{"formula": "MgGeTeO6", "space_group": "P-31c", "property": "point defect", "of": {"defect": "Li on Mg's site"}, "method": {"name": "r²SCAN supercell at one k-point, searched from several starting structures in PBEsol, corrected for its size, and set against HSE06's band edges", "program": "VASP 6.6.1, with our DFT code for the band edges and the permittivity, and pydefect 0.10.1 for the correction", "known_error": "Twenty-four acceptors' levels were 0.26 eV from measured ones on average, and mostly too deep, and localised holes were up to 0.8 eV too deep; formation energies were 0.5 eV off for Schottky and Frenkel pairs, nearly all in halides, and a like calculation of neutral oxygen vacancies was 0.8 eV off."}, "notes": ["Charges from +1 to −1 were calculated, in a supercell of 72 atoms whose images lie 9.9 Å apart. There, at one mean-value k-point, away from Γ, VASP relaxed ten defect structures with PBEsol, and then, with r²SCAN, the best at each charge that the defect held. A relaxation stops, often at its first step in the second functional, once it is predicted to gain under 4 meV more in the first or 8 meV in the second, and that gain is counted. One that runs out of steps may have up to 50 meV left. The size correction (after Kumagai and Oba) uses a static permittivity of 7.8 to 10.6 by axis.", "The remaining notes are on the crystal's structure and ground state.", "The gap in r²SCAN is typically 20 to 30% too narrow, by our tests."], "caution": "Some of these results are doubtful; see the notes after them.", "values": {"host_band_gap_eV": 4.73, "stable_charges": [0, -1], "further_charges_may_be_stable": true, "transition_levels": [{"charges": "0/-1", "above_valence_band_eV": 1.25, "below_conduction_band_eV": 3.48, "kind": "hole localised at the defect"}], "formation_energy_with_fermi_level_at_valence_band_top_eV": {"+1": 3.06, "0": 2.41, "-1": 3.67}, "formation_energy_with_fermi_level_in_mid_gap_eV": 1.3, "growth_for_these_energies": {"chemical_potentials_from_elements_at_0_K_eV": {"Li": -3.31, "Mg": -5.34}, "in_equilibrium_with": ["solid GeO₂ from the Materials Project", "solid Mg₃TeO₆ from the Materials Project", "solid Mg₂Te₃O₈ from the Materials Project", "solid Li₂GeTeO₆ from the Materials Project"]}, "unpaired_electrons": {"0": 1, "-1": 0}, "capture_of_a_carrier": {"charge_before": 0, "captures": "electron", "zero_phonon_line_eV": 3.47, "relaxation_energy_eV": 1.21, "mean_phonon_energy_meV": 65, "huang_rhys_factor": 18.6, "classical_barrier_to_nonradiative_capture_eV": 1.06, "emission_peak_if_radiative_eV": 2.26, "emission_width_at_300_K_eV": 0.72}}, "structure": {"cell": {"a": 4.969, "c": 9.096}, "sites": [["Mg", "2b", 0, 0, 0], ["Ge", "2c", "1/3", "2/3", 0.25], ["Te", "2d", "2/3", "1/3", 0.25], ["O", "12i", 0.0045, 0.359, 0.1354]], "relaxed_in": "r²SCAN", "starting_structure": "a calculated one from the Alexandria database"}, "ground_state": {"method": "r²SCAN", "program": "our DFT code", "energy_above_hull_meV_per_atom": 0, "magnetic_order": "none"}, "notes_on_the_results": {"notes": ["Aligned by the mean electrostatic potential, HSE06's valence-band top lies 0.92 eV below r²SCAN's, and its conduction-band bottom 0.32 eV above r²SCAN's, whose gap is 3.49 eV with the supercell's settings. These values leave out spin–orbit coupling, which hardly changes the ground state's gap. Unless it is said below, a deep level stays put while those edges move, so its depth changes by that edge's shift.", "At the level (0/−1) the hole is localised on a single O (one with 1 Ge, 1 Li and 1 Te neighbours). Its energy is taken from the orbital that it empties, in the distorted cell with that orbital filled, since r²SCAN would spread it out, and moves with the valence-band top from r²SCAN to HSE06. It isn't known whether the defect can turn positive, since no starting structure put a second hole into the first one's distortion.", "At a charge of −1, it has 6 O at 2.13 to 2.24 Å, where Mg had 6 O at 2.16 Å. At a charge of 0 the defect has the localised hole. 75% of its orbital is on one O, with 7% on another O nearby. The first O's bond to Ge, of 1.88 Å, lengthens by 0.12 Å, its bond to Te, of 1.90 Å, lengthens by 0.11 Å, and its bond to Li, of 2.15 Å, lengthens by 0.19 Å.", "At a charge of +1 it or the atoms near it can rearrange, but the best such structure that was found misses being stable by 0.65 eV where it comes nearest: it has 6 O at 2.02 to 2.28 Å, where Mg had 6 O at 2.16 Å, and one O atom has moved 1.1 Å off its site, and two O have formed a bond of 1.54 Å.", "By these energies the crystal can't form from O₂ at 1000 K and 1 bar (−1.10 eV for O), so the growth that needs the least of that gas is taken, whether or not it is the best.", "At a charge of 0 the defect can capture an electron from the conduction-band bottom, which frees 3.47 eV. The atoms then move, by 2.1 amu^½ Å in mass-weighted distance, and give 1.21 eV to phonons, so the emission peaks at 2.26 eV. Of that relaxation, 0.36 eV is the correction for the cell's size, mostly for the ions' polarisation beyond it. The motion and its forces are only those within the cell. By the forces that set off that motion, the phonons' mean energy is 65 meV, and so the Huang–Rhys factor is 19. That makes the band 0.66 eV wide at half its height in the cold, and 0.72 eV at 300 K. The two states' parabolas cross 1.1 eV up, which is the classical barrier to capture without light. Any error in HSE06's gap passes into these energies. Stiff modes rule the phonons' mean energy, so the Huang–Rhys factor is a lower bound. The electron is taken from its band's edge, though by this method it first traps itself in this crystal, by perhaps 0.22 eV, which would lower the zero-phonon line by as much. In our tests in GaN, this method's emission peaks were 0.15 to 0.9 eV too low.", "By this method a hole also traps itself in the perfect crystal, by 0.76 eV, so no more than the rest of its depth binds it to the defect.", "With the Fermi level less than 1.06 eV below the conduction-band bottom its energy is below zero, so it would form until it had pushed the Fermi level back.", "Only the nearest neighbours are listed, so longer bonds may be left out. HSE06 often makes so wide a gap too narrow, by a few tenths of an eV or, in the widest, by over 2 eV, so levels may lie further from one edge or both than is given, and one just inside the true gap may be missed. The edges' error also passes into the formation energies of charged states, and of those with a shallow or localised carrier."]}, "run_times": {"this_property": ["Our DFT code, r²SCAN single point (18 atoms, 75 k-points): 8 s on 4 vCPUs (Intel Xeon Platinum 8488C).", "Our DFT code, HSE06 single point with band energies (18 atoms, 32 k-points, bands at 3 k-points): 45 s on 16 vCPUs (Intel Xeon Platinum 8488C).", "Our DFT code, r²SCAN single point with band energies (18 atoms, 144 k-points, bands at 4 k-points): 15 s on 4 vCPUs (Intel Xeon 6975P-C).", "Our DFT code, r²SCAN DFPT Γ-point phonons, permittivity and Born charges with their ground state (18 atoms, 75 k-points, further k-points of its own for the field's response): 29 s on 16 vCPUs (AMD EPYC).", "pydefect, finite-size charge corrections, 13 runs: 2 s each on 4 vCPUs (Intel Xeon), summing to 26 s.", "Its runs, timed or not, include those on the perfect crystal, and any on an element, but not those behind its hull of competing phases."]}}